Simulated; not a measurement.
{"formula": "Sc5NiPd4", "space_group": "P4/mmm", "property": "optical response and colour of a metal", "method": {"name": "r²SCAN", "program": "dft", "known_error": "In our tests on 21 metals, its reflectance near 633 nm missed the measured one by 4 percentage points in the median, but by 19 to 28 in copper, TiN and AuAl₂, and in an earlier test by 38 in VN."}, "notes": ["The spectrum is that of independent particles, without local fields or spin–orbit coupling. The free electrons' damping isn't calculated, but taken as 0.1 eV. The transitions between bands are smeared by 0.1 eV, and their lifetimes, which would smooth peaks and dips, are left out.", "A reflectance is a flat surface's at normal incidence, and the colour is that of its mirror reflection in daylight. They and ε are means over polarisations. The film is free-standing and has that mean ε, and the sunlight is AM1.5G. The sphere is far smaller than the wavelength, and a value for a range is a mean over photon energy. The dip is the lowest clear local minimum from 390 to 750 nm, and its place is only rough.", "The lowest plasmon is taken as the first energy at which ε₁ rises through zero with an ε₂ under 2, or under 5 if that zero is sharp. The strongest peak of energy loss can lie far higher. Over 8 eV ε₁ often grazes zero, so the plasmon can be many eV wide, and another zero could have counted. Its energy hasn't been tested against measurement."], "structure": {"cell": {"a": 3.259, "c": 16.408}, "sites": [["Sc", "1a", 0, 0, 0], ["Sc", "2g", 0, 0, 0.2033], ["Sc", "2g", 0, 0, 0.407], ["Ni", "1d", 0.5, 0.5, 0.5], ["Pd", "2h", 0.5, 0.5, 0.102], ["Pd", "2h", 0.5, 0.5, 0.3045]], "relaxed_in": "r²SCAN", "starting_structure": "a calculated one from the Alexandria database"}, "values": {"unscreened_plasma_energy_of_free_electrons_eV": 6.25, "least_unscreened_plasma_energy_over_polarisations_eV": 5.91, "polarisation_of_plasmon_and_onset": "none, as they are those of the mean ε", "lowest_plasmon_eV": 11.0, "interband_onset_eV": null, "reflectance_percent": {"450 nm": 26, "550 nm": 41, "633 nm": 52, "650 nm": 54}, "permittivity_at_633_nm": {"ε1": -4.0, "ε2": 6.9}, "dip_in_reflectance": {"wavelength_nm": 450, "reflectance_percent": 26}, "interband_ε2": {"0.5 eV": 10, "0.75 eV": 11, "1 eV": 16, "1.25 eV": 8.9, "1.5 eV": 6.0, "2 eV": 6.4, "3 eV": 5.9, "5 eV": 14}, "plasmonic_quality_−ε1/ε2_at_633_nm": 0.58, "colour_CIELAB": {"L*": 70, "a*": 7, "b*": 20, "C*": 21}, "sunlight_absorbed_by_an_opaque_piece_percent": 38, "daylight_through_a_10_nm_film_percent": 55, "width_of_hyperbolic_range_eV": 0.0, "absorption_of_a_small_sphere_in_water_um2_per_um3": {"400 to 700 nm": 29, "700 to 1350 nm": 7.3}, "mean_interband_ε2_from_800_to_2500_nm": 11}, "ground_state": {"method": "r²SCAN", "program": "dft", "energy_above_hull_meV_per_atom": 4, "magnetic_order": "none"}, "notes_on_the_results": {"notes": ["The free electrons' plasma energy is 6.25 eV (6.4 across c and 5.9 along c). The mean ε₁ first rises through zero at 2.43 eV, but with an ε₂ of 5.1 that is too damped to count as a plasmon. The lowest zero that is sharp, or has little loss, is the plasmon at 11.00 eV.", "Up to 8 eV, the mean ε₂ of the transitions between bands has local peaks of 17 at 1.0 eV and 16 at 4.8 eV. It is already over 1 at 0.3 eV, the lowest energy that is looked at, so no onset is given. A clear window, in which it stays under 1 just above the plasmon, is looked for only where the plasmon lies under 5 eV.", "Between 0.5 and 5 eV, a small sphere of it in water absorbs with its most prominent peak at 2.27 eV, where its cross-section for each volume is 38 μm² per μm³ and ε is −2.0 + 4.7i for the polarisation that absorbs most. The sphere's plasmon needs ε₁ near −3.5 and a small ε₂.", "From 4.75 eV to 4.92 eV, ε₁ is negative for one polarisation and positive for another. But to count as hyperbolic it has to be larger in size than ε₂ in both, and no such range is 0.05 eV wide. Within that stretch it comes nearest at 4.83 eV, where ε is −1.8 + 15i across c and 2.1 + 16i along c."]}, "run_times": {"this_property": ["r²SCAN single point with independent-particle optics (10 atoms, 507 k-points, 180 bands, k·p interpolation between the k-points): 2.8 min on 4 vCPUs (AMD EPYC)."]}}